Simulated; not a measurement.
{"film": "amorphous In–Ga–Zn oxide (In:Ga:Zn = 1:4:1)", "defect": "one added H", "method": "Plane-wave PAW DFT in VASP 6.6.1, with the potentials In_d, Ga_d_GW, Zn, O and H, at 450 eV, in a periodic amorphous cell of about 72 metal atoms, made self-consistent at the one k-point (¼, ¼, ¼). Each run begins with a rough one in PBEsol, which in a charged cell gives a BRMIX warning, as it starts from neutral atoms. Every run is a single point at a structure that r²SCAN relaxed in our DFT code, in a cell that a learned potential had quenched. A defect's structure is a minimum from a search about one site. It needn't be the lowest there, nor its charge the stable one. The cell has one defect for about 100 O, and a uniform background cancels any charge. Its O are matched to the perfect film's by the least movement, which also names any vacant site, and a distance from the defect is from the nearest of that site and its H. r²SCAN and LAK are meta-GGAs, and HSE06 is a screened hybrid. A shift is a core electron's binding energy, as XPS sees it, less its element's mean in the perfect cell. An initial-state shift has no hole, and is that of the depth of r²SCAN's 1s level, for the metals too. A shift with the hole comes from the cost in total energy of taking an electron from one atom's O 1s, In 3d, Ga 2p or Zn 2p shell and out of the cell, while the valence electrons relax, without spin, and the atoms and the other core electrons are held. That cost less the 1s level's depth is set against its mean over eight O, or two atoms of that metal, drawn at random from the perfect cell, and the difference is added to the initial-state shift. A defect's cell is aligned with the perfect one on the levels of the half of the atoms that lie furthest from the defect. The atoms described are any hydroxyl's O, the nearest metal to any H on metal and, where electrons are trapped, the nearby metal or pair of metals whose spheres gain most s electrons in r²SCAN. Beside an H, those must also match the metals that hold the electrons in our DFT code. If that leaves no O or no metal, the most changed one is added, which is that within 4 Å whose 1s level the defect moves most, up or down. In, Ga and Zn count as bonded to O within 2.65, 2.35 and 2.5 Å, and to H within 2.45, 2.2 and 2.25, and H to O within 1.3.", "film's_making": "The film is modelled by 8 cubic, periodic and stoichiometric cells of 174 atoms, with no surface and no hydrogen of their own. A learned potential cooled each from a melt, at 10 K/ps from 1,900 to 700 K, at no pressure. r²SCAN relaxed the cells to zero pressure, though a cube keeps a shear stress of about 1 GPa, and aged them: it put a vacancy (neutral, and +2) or a proton at each O, or a hydride beside each metal atom, relaxed, undid that and relaxed again, and kept any form that was over 0.04 eV lower with no O–O or metal–metal bond. A wider search can still find lower ones. A sputtered or ALD film isn't made so, and its structure may differ.", "known_errors": "An initial-state shift can have the wrong sign beside a defect: in our first 450 or so defects, r²SCAN's hole added 0.4 to 1.0 eV at a hydroxyl, and took 0.3 to 1.0 eV from a metal with trapped electrons, 0.2 ± 0.1 from a hydride's metal and 0.1 ± 0.2 from an O beside a vacancy. Beside a charged defect that was alone, with no free carriers, the shifts would be roughly 0.2 eV higher for each positive charge and lower for each negative one, which can be 100% of them, and that isn't added. The few drawn atoms leave the zero of the shifts with a hole unsure by about 0.04 eV, or 8% of a shift of 0.5 eV. In five defects' cells, a cutoff of 600 eV or four k-points moved r²SCAN's shifts by at most 0.01 eV, or 2% of their mean size. Between gases, such shifts were within about 5% of those of PySCF with all electrons, though each metal had only two or three gases. No larger cell was tried, and no second code has repeated a film.", "lab_check": "Against hydroxyls' measured O 1s shifts in eight crystalline hydroxides and oxyhydroxides, r²SCAN's were 14% (0.16 eV) off on average, mostly too small, which passes our bar of 25%. LAK's and HSE06's were 12% off. In amorphous InGaZnO₄, ZnGa₂O₄ and ZnAl₂O₄, seven separations of O 1s from a metal's line, less the same in that metal's own oxide, were 92% (0.23 eV) off in r²SCAN, which misses that bar, though the sources themselves scatter by 0.1 to 0.3 eV. The shifts of metal–metal bonds in GaSe and InSe had the right sign and were 33% too small, but are too few for a test. No shift at a vacancy or a hydride was checked.", "series": "XPS shifts: added H atoms in amorphous In–Ga–Zn oxide (In:Ga:Zn = 1:4:1)", "cell": {"name": "cell 7, site 128", "atoms_with_no_defect": "In12 Ga48 Zn12 O102", "side_Å": 12.89, "film's_density_g/cm³": 5.53}, "charge": "−1", "hydrogen_is": "a hydroxyl", "atoms_within_4_Å_of_the_defect_or_described_below,_by_their_numbers_in_this_cell,_xyz_in_Å": "H 174: 0.00 0.00 0.00; O 73: 0.51 0.55 0.63; O 128: -1.06 -0.72 -0.99; Zn 64: 2.19 0.73 -0.46; Ga 40: -1.92 0.96 -0.97; Ga 24: -1.52 -1.79 0.49; Ga 36: 1.17 -0.47 2.17; O 164: -2.14 1.10 0.94; O 140: -0.48 1.88 -1.75; O 82: -0.60 -1.44 2.16; O 121: 1.83 -0.48 -1.92; Ga 43: -0.64 1.90 1.82; Ga 34: 0.09 -1.29 -2.51; O 99: 1.79 -2.04 1.00; O 129: 2.97 0.28 1.34; O 159: 0.38 1.06 3.13; O 163: 0.19 3.22 0.85; O 120: -0.68 -3.35 0.00; Ga 42: 0.54 3.31 -0.95; O 96: 2.20 2.50 -1.24; O 168: -3.16 -1.55 1.21; Ga 53: 0.71 -3.49 1.22; Ga 47: -3.25 0.05 2.13; Ga 48: 3.55 -1.49 0.72; Ga 21: 0.01 1.60 -3.58; In 9: 5.48 -0.93 -0.96", "about_this_form": ["Its H is bonded as at charge +1, and metals nearby trap the two further electrons. Except in Ga-rich films with no In, such forms nearly always lie over their site's form at +1 in HSE06, even with the Fermi level at the conduction edge.", "The film doesn't go back once this defect is undone, so its changes include a lasting rearrangement."], "atoms": [{"line": "O 1s of atom 73", "is": "a hydroxyl's O", "neighbours_(and_how_many_O_each_metal_has)": "Ga at 1.96 Å (6 O), Zn at 2.01 Å (4 O), Ga at 2.13 Å (5 O); H at 0.983 Å", "from_the_defect_Å": 0.98, "in_the_perfect_film": "Ga at 1.95 Å (4 O), Ga at 2.03 Å (5 O), Zn at 2.03 Å (4 O), In at 2.33 Å (5 O)", "moved_from_there_Å": 2.18, "initial-state_shift_in_r²SCAN_eV": 0.17, "of_which_the_change_from_the_perfect_film_eV": -0.58, "shift_with_the_hole_eV": {"r²SCAN": 0.77, "LAK": 0.86, "HSE06": 0.75}}, {"line": "In 3d of atom 9", "is": "a metal with a share of the trapped electrons", "neighbours": "O at 2.08, 2.11, 2.26 and 2.34 Å; nearest metal Ga at 2.62 Å", "from_the_defect_Å": 5.64, "in_the_perfect_film": "O at 2.04, 2.06, 2.13, 2.16 and 2.18 Å; nearest metal Ga at 2.93 Å", "moved_from_there_Å": 0.25, "s_electrons_gained_in_r²SCAN": 0.1, "initial-state_shift_in_r²SCAN_eV": -0.17, "of_which_the_change_from_the_perfect_film_eV": 0.04, "shift_with_the_hole_eV": {"r²SCAN": -0.58, "LAK": -0.63, "HSE06": -0.65}}, {"line": "Ga 2p of atom 48", "is": "a metal with a share of the trapped electrons", "neighbours": "O at 1.83, 1.86 and 1.96 Å; nearest metal In at 2.62 Å", "from_the_defect_Å": 3.91, "in_the_perfect_film": "O at 1.79, 1.80, 1.88 and 1.95 Å; nearest metal Ga at 2.80 Å", "moved_from_there_Å": 0.28, "s_electrons_gained_in_r²SCAN": 0.08, "initial-state_shift_in_r²SCAN_eV": -0.14, "of_which_the_change_from_the_perfect_film_eV": -0.59, "shift_with_the_hole_eV": {"r²SCAN": -0.71, "LAK": -0.75, "HSE06": -0.73}}], "other_atoms_within_4_Å": {"columns": "the atom (and its neighbours), its distance from the defect in Å, its initial-state shift in r²SCAN, and the change in that from the perfect film, in eV", "rows": ["O 128 (Ga3) 1.62 0.59 0.29", "Zn 64 (4 O) 2.36 0.16 -0.54", "Ga 40 (4 O) 2.36 0.56 0.21", "Ga 24 (4 O) 2.40 0.16 0.10", "Ga 36 (6 O, was 5 O) 2.51 -0.40 -0.74", "O 164 (Ga3) 2.59 0.64 -0.30", "O 140 (Ga3) 2.62 0.26 0.28", "O 82 (Ga3) 2.67 0.02 -0.42", "O 121 (Ga2Zn) 2.70 -0.40 0.48", "Ga 43 (5 O, was 4 O) 2.70 -0.17 -0.32", "Ga 34 (5 O) 2.83 -0.05 0.44", "O 99 (Ga3) 2.89 -0.25 -0.53", "O 129 (InGa2Zn) 3.27 -0.11 -1.13", "O 159 (Ga3) 3.33 -0.31 -0.62", "O 163 (InGa2) 3.34 -0.13 -0.25", "O 120 (InGa2) 3.42 -0.06 -0.08", "Ga 42 (5 O) 3.49 0.06 0.00", "O 96 (Ga2Zn) 3.55 0.00 -0.07", "O 168 (Ga2Zn) 3.72 -0.18 -0.06", "Ga 53 (4 O) 3.77 -0.09 -0.17", "Ga 47 (4 O) 3.89 0.10 -0.10", "Ga 21 (4 O, was 5 O) 3.92 -0.06 0.38"]}, "initial-state_shifts_in_r²SCAN_of_the_cell's_101_O_other_than_a_hydroxyl's": {"mean_change_from_the_perfect_film_of_the_12_within_4_Å_eV": -0.2, "greatest_eV": {"here": 1.27, "at_the_same_sites_in_the_perfect_film": 1.22}, "number_over_+0.8_eV": {"here": 1, "at_the_same_sites_in_the_perfect_film": 3}}, "rough_addition_to_the_shifts_beside_the_defect_if_it_were_alone,_with_no_background_or_free_carriers,_as_a_point_charge_in_the_film's_calculated_static_permittivity_eV": -0.22, "mean_seconds_for_one_hole_on_16_vCPUs,_with_the_last_two_starting_from_r²SCAN's_orbitals": {"the start in PBEsol": 340, "r²SCAN": 584, "LAK": 642, "HSE06": 3636}, "run_times": ["r²SCAN ground state, with core levels and field gradients, in VASP, 2 runs (174 to 175 atoms): 741 to 881 s each on 16 vCPUs (AMD EPYC).", "single points with a core hole in r²SCAN, then LAK, then HSE06, in VASP, 3 runs (175 atoms): 4,221 to 5,968 s each on 16 vCPUs (AMD EPYC).", "LAK ground state, with core levels and field gradients, in VASP (175 atoms): 700 s on 16 vCPUs (Intel Xeon).", "HSE06 ground state, with core levels and field gradients, in VASP (175 atoms): 4,861 s on 16 vCPUs (AMD EPYC)."]}